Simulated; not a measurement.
{"formula": "BiInSe3", "space_group": "Cmc2_1", "property": "Raman spectrum", "method": {"name": "harmonic modes at Γ, from force constants by displacements in r²SCAN+rVV10, and Born charges and Raman tensors by perturbation theory in r²SCAN, with Placzek's formula for a powder's areas at 532 nm and 300 K, off resonance", "program": "The DFT code, with our own scripts for the modes, their symmetries and their areas", "known_error": "In our tests on 40 insulators, half of 110 measured Raman lines were met within 1.4%, and nine in ten within 7%; the line of largest area was the one that is measured strongest in 8 of 10 crystals (whose spectra we took from memory), and no efficiency was set against a measured one."}, "notes": ["Strongest means of largest area. Widths aren't calculated, and a narrow line may stand taller.", "Only a few kinds of bond are examined in naming a mode's motion, so it may also stretch others.", "Polar modes are given at their transverse frequencies, with only the Raman area that is scattered within about 15 cm⁻¹ of those. Their longitudinal and oblique waves scatter at other frequencies, and are left out of the lines, the total and the shares.", "The vibrations are calculated without spin–orbit coupling, which can shift them with such heavy atoms.", "Stability away from Γ wasn't calculated.", "The remaining notes are on the crystal's structure and ground state.", "Without spin–orbit coupling, the gap in r²SCAN+rVV10 of a compound of Pb, Bi or Po can be far wider than the real one, as it is in PbTe and Bi₂Te₃.", "With spin–orbit coupling a gap in r²SCAN+rVV10 is usually too narrow, so it needn't be nearer the real one than the gap without."], "caution": "Some of these results are doubtful; see the notes after them.", "values": {"lines_allowed_by_symmetry": 27, "strongest_line_cm-1": 203, "strongest_line_percent_of_area": 21, "strongest_line_efficiency_1e-9_per_cm_per_sr": 9400, "total_efficiency_1e-9_per_cm_per_sr": 44000, "lines": [{"frequency_cm-1": 16, "symmetry": "B2", "area_percent_of_strongest": null, "kinetic_energy_and_motion": "In 37%, Bi 32%, Se 31%"}, {"frequency_cm-1": 24, "symmetry": "A1", "area_percent_of_strongest": null, "kinetic_energy_and_motion": "Se 40%, In 38%, Bi 22%"}, {"frequency_cm-1": 37, "symmetry": "A2", "area_percent_of_strongest": null, "kinetic_energy_and_motion": "Bi 46%, Se 31%, In 23%"}, {"frequency_cm-1": 49, "symmetry": "A2", "area_percent_of_strongest": null, "kinetic_energy_and_motion": "Bi 35%, In 33%, Se 32%"}, {"frequency_cm-1": 61, "symmetry": "B1", "area_percent_of_strongest": "<1", "kinetic_energy_and_motion": "Bi 35%, In 34%, Se 32%"}, {"frequency_cm-1": 62, "symmetry": "B2", "area_percent_of_strongest": "<1", "kinetic_energy_and_motion": "In 41%, Bi 40%, Se 19%"}, {"frequency_cm-1": 69, "symmetry": "A1", "area_percent_of_strongest": 92, "kinetic_energy_and_motion": "Bi 54%, Se 42%"}, {"frequency_cm-1": 83, "symmetry": "A1", "area_percent_of_strongest": 2, "kinetic_energy_and_motion": "Se 40%, In 31%, Bi 29%"}, {"frequency_cm-1": 85, "symmetry": "B2", "area_percent_of_strongest": "<1", "kinetic_energy_and_motion": "Se 48%, Bi 38%"}, {"frequency_cm-1": 89, "symmetry": "B1", "area_percent_of_strongest": 42, "kinetic_energy_and_motion": "Se 84%, Bi 15%; stretches Bi–Se and In–Se"}, {"frequency_cm-1": 100, "symmetry": "A2", "area_percent_of_strongest": 22, "kinetic_energy_and_motion": "Se 92%; stretches Bi–Se and In–Se"}, {"frequency_cm-1": 102, "symmetry": "A1", "area_percent_of_strongest": 63, "kinetic_energy_and_motion": "Se 67%, In 22%; stretches Bi–Se"}, {"frequency_cm-1": 127, "symmetry": "B2", "area_percent_of_strongest": 6, "kinetic_energy_and_motion": "Se 82%; stretches Bi–Se"}, {"frequency_cm-1": 131, "symmetry": "A1", "area_percent_of_strongest": 34, "kinetic_energy_and_motion": "Se 73%, In 20%; stretches Bi–Se and In–Se"}, {"frequency_cm-1": 140, "symmetry": "B1", "area_percent_of_strongest": 14, "kinetic_energy_and_motion": "Se 80%; stretches Bi–Se"}, {"frequency_cm-1": 142, "symmetry": "A2", "area_percent_of_strongest": 12, "kinetic_energy_and_motion": "Se 84%; stretches Bi–Se"}, {"frequency_cm-1": 144, "symmetry": "B2", "area_percent_of_strongest": 1, "kinetic_energy_and_motion": "Se 78%; stretches In–Se and Bi–Se"}, {"frequency_cm-1": 150, "symmetry": "A1", "area_percent_of_strongest": 20, "kinetic_energy_and_motion": "Se 91%; stretches Bi–Se"}, {"frequency_cm-1": 155, "symmetry": "B2", "area_percent_of_strongest": 4, "kinetic_energy_and_motion": "Se 96%; stretches Bi–Se and In–Se"}, {"frequency_cm-1": 158, "symmetry": "A2", "area_percent_of_strongest": 9, "kinetic_energy_and_motion": "Se 61%, In 37%; stretches In–Se"}, {"frequency_cm-1": 159, "symmetry": "B1", "area_percent_of_strongest": 4, "kinetic_energy_and_motion": "Se 62%, In 37%; stretches In–Se"}, {"frequency_cm-1": 161, "symmetry": "A1", "area_percent_of_strongest": 37, "kinetic_energy_and_motion": "Se 82%; stretches In–Se and Bi–Se"}, {"frequency_cm-1": 162, "symmetry": "B2", "area_percent_of_strongest": "<1", "kinetic_energy_and_motion": "Se 86%; stretches Bi–Se and In–Se"}, {"frequency_cm-1": 176, "symmetry": "A1", "area_percent_of_strongest": 2, "kinetic_energy_and_motion": "Se 63%, In 28%; stretches In–Se"}, {"frequency_cm-1": 190, "symmetry": "B2", "area_percent_of_strongest": 3, "kinetic_energy_and_motion": "Se 47%, In 44%; stretches In–Se"}, {"frequency_cm-1": 193, "symmetry": "B2", "area_percent_of_strongest": 3, "kinetic_energy_and_motion": "Se 69%, Bi 24%; stretches Bi–Se"}, {"frequency_cm-1": 203, "symmetry": "A1", "area_percent_of_strongest": 100, "kinetic_energy_and_motion": "Se 59%, Bi 21%, In 20%; stretches Bi–Se"}], "optical_modes_by_where_symmetry_allows_them": {"Raman": "5A2", "Raman and infrared": "9A1 + 4B1 + 9B2"}, "mean_electronic_permittivity": 10.3}, "structure": {"cell": {"a": 3.973, "b": 20.005, "c": 7.055}, "sites": [["Bi", "4a", 0, 0.1527, 0], ["In", "4a", 0, 0.3497, 0.0138], ["Se", "4a", 0, 0.0824, 0.3436], ["Se", "4a", 0, 0.2397, 0.6437], ["Se", "4a", 0, 0.4256, 0.3335]], "relaxed_in": "r²SCAN+rVV10", "starting_structure": "a calculated one from the Alexandria database"}, "ground_state": {"method": "r²SCAN+rVV10", "program": "dft", "energy_above_hull_meV_per_atom": 24, "magnetic_order": "none"}, "notes_on_the_results": {"notes": ["Its lines under 50 cm⁻¹ aren't counted among the strongest, in the shares or in the efficiencies. They lie close to the laser's own line, and their areas go nearly as the inverse square of an unsure frequency. As calculated, and in percent of the strongest line above 50 cm⁻¹, those areas are 41 at 16, 173 at 24, 4 at 37 and 6 at 49 cm⁻¹.", "The line at 69 cm⁻¹ is 92% as strong as the strongest, so a small error could make them change places.", "In the vibration at 203 cm⁻¹, with the largest move of an atom taken as 0.1 Å, the first-order changes of length include −0.05 to +0.07 Å for In–Se (2.69 to 2.83 Å long, and changing most at 2.69) and −0.04 to +0.09 Å for Bi–Se (2.79 to 3.10 Å long, and changing most at 2.79).", "For the three strongest lines above 50 cm⁻¹, the sites with at least 15% of the kinetic energy are: Se3 (37%), Bi (21%), Se1 (21%) and In (20%) in the A1 line at 203 cm⁻¹; Bi (54%) and Se3 (19%) in the A1 line at 69 cm⁻¹; Se2 (56%) and In (22%) in the A1 line at 102 cm⁻¹. An element's sites are numbered in the structure's order.", "With a least direct gap of only 1.57 eV in r²SCAN+rVV10, the Raman strengths are rough, and in our test a gap of 1.2 eV gave ZnO the wrong strongest line. They grow fast as a gap narrows, so any error in the gap shows in them, and a laser of 2.33 eV that is near the real gap, or above it, gives other strengths, by resonance.", "The lowest frequency is too near zero to tell whether the crystal would distort, since for such a vibration a real one under 20 cm⁻¹ can't be told from an imaginary one.", "The remaining notes are on the crystal's structure and ground state.", "In a separate calculation of its elastic constants at 0 K, a strain lowered the structure's energy, so it came out mechanically unstable. These values are for it undistorted.", "Another structure of this formula, one built by analogy in space group P2_1/m, lies 22 meV per atom below the crystal."]}, "run_times": {"this_property": ["r²SCAN+rVV10 finite-difference Γ-point phonons with their ground state (10 atoms, 60 k-points): 75 s on 16 vCPUs (AMD EPYC).", "r²SCAN DFPT permittivity and Born charges with their ground state (10 atoms, 60 k-points, 270-point k-mesh for the density and further k-points of its own for the field's response): 86 s on 16 vCPUs (AMD EPYC).", "r²SCAN DFPT Raman tensors and χ⁽²⁾ with their ground state (10 atoms, 36 k-points, 576-point k-mesh for the density and further k-points of its own for the field's response): 6.4 min on 16 vCPUs (AMD EPYC).", "Together these used 2.4 vCPU-hours."]}}